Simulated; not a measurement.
{"formula": "CaZrAs2", "space_group": "R3m", "property": "plasma frequency and Fermi velocity", "method": {"name": "r²SCAN", "program": "The DFT code and BoltzTraP2 26.3.1", "known_error": "In our tests on 28 metals, its plasma frequencies missed the measured ones by 13% in the median and were mostly too high, most of all in the magnets Fe and FeSn, at 1.7 and 2.6 times the measured."}, "notes": ["BoltzTraP2 interpolated the bands from 598 irreducible k-points. The sums over the Fermi surface are at 300 K, without spin–orbit coupling. The plasma frequency is Drude's, unscreened. All electrons are taken to have one mean free path λ, which isn't calculated. Correlations that make electrons heavier are left out."], "structure": {"cell": {"a": 3.943, "c": 20.961}, "sites": [["Ca", "3a", 0, 0, 0], ["Zr", "3a", 0, 0, 0.1711], ["As", "3a", 0, 0, 0.5771], ["As", "3a", 0, 0, 0.7621]], "relaxed_in": "r²SCAN", "starting_structure": "a calculated one from the Alexandria database"}, "values": {"plasma_frequency_eV": 2.07, "rms_fermi_velocity_1e5_m_per_s": 4.76, "resistivity_times_mean_free_path_1e-16_ohm_m2": 57.1, "lowest_plasma_frequency_eV": 1.94, "highest_plasma_frequency_eV": 2.14, "resistivity_times_mean_free_path_along_best_axis_1e-16_ohm_m2": 55.3, "resistivity_times_mean_free_path_along_worst_axis_1e-16_ohm_m2": 61.0}, "ground_state": {"method": "r²SCAN", "program": "dft", "energy_above_hull_meV_per_atom": 87, "magnetic_order": "none"}, "notes_on_the_results": {"notes": ["The plasma frequency is 2.14 eV in the ab plane and 1.94 along c, with a root mean square of 2.07. On their own k-mesh, these sums have 0.17 states per eV and atom at the Fermi level.", "The resistivity times λ is 55.3 × 10⁻¹⁶ Ω m² in the ab plane and 61.0 along c, with a harmonic mean of 57.1.", "The remaining notes are on the crystal's structure and ground state.", "The crystal lies 87 meV per atom above another structure of this formula, one from Alexandria in space group R-3m."]}, "run_times": {"this_property": ["r²SCAN single point with band energies, 4 runs (4 atoms, 500 k-points): from 14 s (bands at 320 k-points) to 25 s (bands at 98 k-points) on 4 vCPUs (Intel Xeon), summing to 70 s.", "r²SCAN single point with band energies (4 atoms, 500 k-points, bands at 598 k-points): 6 s on 16 vCPUs (AMD EPYC).", "BoltzTraP2, band interpolation and Boltzmann transport, 3 runs (4 atoms, 4 bands): from 3 s (98 irreducible k-points) to 10 s (598 irreducible k-points) on 4 vCPUs (AMD EPYC), summing to 17 s.", "Together these used 7.4 vCPU-minutes."]}}